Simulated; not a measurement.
{"formula": "KC3O4N5", "space_group": "P2_1/c", "property": "band gap under pressure", "method": {"name": "r²SCAN, from cells of slightly less and more volume with the shape and atoms relaxed, at 0 K", "program": "dft", "known_error": "In our tests of r²SCAN on nine mostly stiff crystals without moments, the gap's dE/d ln V was on average 1.0 eV from the measured one and its dE/dP 7 meV per GPa, though a soft crystal's error per GPa can be many times that."}, "notes": ["The remaining notes are on the crystal's structure and ground state.", "The gap in r²SCAN is typically 20 to 30% too narrow, by our tests."], "caution": "Some of these results are doubtful; see the notes after them.", "structure": {"cell": {"a": 8.904, "b": 4.856, "c": 15.8, "beta": 98.31}, "sites": [["K", "4e", 0.1992, 0.1915, 0.114], ["C", "4e", 0.1766, 0.5334, 0.8792], ["C", "4e", 0.3324, 0.584, 0.8817], ["C", "4e", 0.3615, 0.7063, 0.4434], ["O", "4e", 0.0484, 0.6967, 0.1453], ["O", "4e", 0.1363, 0.163, 0.79], ["O", "4e", 0.3992, 0.0735, 0.2562], ["O", "4e", 0.4299, 0.5618, 0.1314], ["N", "4e", 0.0825, 0.1785, 0.3383], ["N", "4e", 0.1194, 0.7012, 0.9342], ["N", "4e", 0.229, 0.6368, 0.4714], ["N", "4e", 0.4396, 0.0268, 0.3322], ["N", "4e", 0.5008, 0.081, 0.0318]], "relaxed_in": "r²SCAN", "starting_structure": "a measured one from the Crystallography Open Database"}, "values": {"gap_slope_with_pressure_meV_per_GPa": -74.2, "gap_slope_with_log_volume_eV": 0.84, "least_direct_gap_slope_with_log_volume_eV": 0.57, "hydrostatic_bulk_modulus_GPa": 11.3}, "ground_state": {"method": "r²SCAN", "program": "dft", "energy_above_hull_meV_per_atom": 751, "band_gap_eV": 1.59, "magnetic_order": "none"}, "notes_on_the_results": {"notes": ["With 2% less and more volume (steps of 0.02 in ln V), and the shape and atoms relaxed, the pressure changes by +0.24 and −0.21 GPa, which is a bulk modulus of 11.3 GPa. Each 1% of volume changes a by −0.11%, b by 0.55% and c by 0.54%, and the angles too.", "The r²SCAN gap changes by −16 meV when squeezed and by +18 meV when stretched, so dE/d ln V is 0.84 eV and dE/dP is −74.2 meV per GPa.", "The least direct gap changes by −11 meV when squeezed and by +12 meV when stretched, so its dE/d ln V is 0.57 eV and its dE/dP is −50.2 meV per GPa.", "A slope of under 1 eV in the volume is within the method's error, so even its sign is unsure."]}, "run_times": {"this_property": ["r²SCAN relaxation in a fixed cell, 9 runs (52 atoms, 60 k-points): from 25 s (4 steps) to 2.7 min (9 steps) on 16 vCPUs, summing to 14 min.", "r²SCAN single point with band energies, 3 runs (52 atoms, bands at 45 k-points): from 25 s to 37 s (both of those: 16 k-points) on 16 vCPUs (Intel Xeon), summing to 88 s.", "Together these used 4.1 vCPU-hours."]}}